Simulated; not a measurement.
{"formula": "W2MoTe6", "space_group": "P3m1", "property": "piezoelectric response", "method": {"name": "r²SCAN+rVV10, from the Berry phases and stresses of strained cells, the Born charges and the vibrations at Γ, at 0 K, with the response to a field in r²SCAN", "program": "dft", "known_error": "In our tests of r²SCAN on three crystals like wurtzite, d₃₃ was 2 to 20% from the measured one, and a soft crystal's coefficients, or those whose electrons' and atoms' parts largely cancel, can be much further off."}, "notes": ["The coefficients are the independent ones of one domain, in Voigt's notation, with x along a and y in the plane of a and b. e is for a held strain, and d for a free crystal. Both change sign in the inverted crystal.", "The values leave out spin–orbit coupling.", "The remaining notes are on the crystal's structure and ground state.", "Without spin–orbit coupling, a narrow gap in r²SCAN+rVV10 of a compound of Sb, Te, Hg or Tl can be too wide as well as too narrow.", "With spin–orbit coupling a gap in r²SCAN+rVV10 is usually too narrow, so it needn't be nearer the real one than the gap without."], "caution": "Some of these results are doubtful; see the notes after them.", "structure": {"cell": {"a": 3.538, "c": 22.046}, "sites": [["W", "1a", 0, 0, 0], ["W", "1b", "1/3", "2/3", 0.3224], ["Mo", "1a", 0, 0, 0.6445], ["Te", "1a", 0, 0, 0.2408], ["Te", "1a", 0, 0, 0.404], ["Te", "1b", "1/3", "2/3", 0.0816], ["Te", "1b", "1/3", "2/3", 0.563], ["Te", "1b", "1/3", "2/3", 0.7259], ["Te", "1b", "1/3", "2/3", 0.9184]], "relaxed_in": "r²SCAN+rVV10", "starting_structure": "a calculated one from the Alexandria database"}, "values": {"largest_longitudinal_e_C_per_m2": null, "largest_longitudinal_d_pC_per_N": null, "largest_shear_d_pC_per_N": null, "size_of_hydrostatic_d_pC_per_N": null, "largest_longitudinal_g_mV_m_per_N": null, "largest_thickness_coupling_k2_percent": null, "largest_shear_thickness_coupling_k2_percent": null, "largest_clamped_film_e31f_C_per_m2": null, "largest_harvesting_figure_GPa": null, "e_C_per_m2": null, "d_pC_per_N": null}, "ground_state": {"method": "r²SCAN+rVV10", "program": "dft", "energy_above_hull_meV_per_atom": 32, "magnetic_order": "none"}, "notes_on_the_results": {"notes": ["No reliable coefficients were found. With the atoms free, the lowest eigenvalue of the elastic constants, which counts a shear's constant twice, is −115.4 GPa, and still −11.4 GPa with the vibrations and strains stiffened by their likely error, so in this method the structure is mechanically unstable. The lowest eigenvalue belongs to the strain ε₄, with x along a and y in the plane of a and b. What the strained cells gave in r²SCAN+rVV10 follows. Those numbers are for a cell that is held in this shape, and don't count as results. Elastic constants, with the atoms free and no field: C₁₁ = 131, C₁₂ = 26.8, C₁₃ = 8.5, C₃₃ = 37.8, C₄₄ = −57.7 and C₁₄ = 0.0 GPa. Piezoelectric stress coefficients, with x along a and y in the plane of a and b: e₁₅ = 0.00, e₂₂ = −0.20, e₃₁ = 0.00 and e₃₃ = 0.00 C/m².", "The lowest vibration at Γ, at 7 cm⁻¹, is too near zero to tell whether the crystal would distort."]}, "run_times": {"this_property": ["r²SCAN+rVV10 finite-difference Γ-point phonons with their ground state (9 atoms, 144 k-points): 2.0 min on 16 vCPUs (Intel Xeon).", "r²SCAN DFPT permittivity and Born charges with their ground state (9 atoms, 144 k-points, further k-points of its own for the field's response): 48 s on 16 vCPUs (Intel Xeon).", "r²SCAN+rVV10 single point with Berry-phase polarisation (9 atoms, 338 k-points): 3.0 min on 4 vCPUs (Intel Xeon).", "r²SCAN+rVV10 single point with Berry-phase polarisation, 4 runs (9 atoms, 338 k-points): 81 to 97 s each on 16 vCPUs (Intel Xeon), summing to 6.1 min.", "Together these used 2.6 vCPU-hours."]}}